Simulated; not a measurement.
{"material": "amorphous As₄₅Ge₂₅Se₃₀", "family": "selector and phase-change alloys", "design": {"base": "As", "second": "Se", "second_percent": 30, "third": "Ge", "third_percent": 25, "fourth": null, "fourth_percent": 0}, "nominal_atomic_percent": {"As": 45.0, "Ge": 25.0, "Se": 30.0}, "method": "One cell of this glass, which learned potentials quenched from the melt and DFT then relaxed. One cell's values scatter about the glass's. The melts were cooled under a load, which was chosen to bring six trial glasses near their measured densities. So fast a quench leaves more disorder than a real glass has, and the composition may really crystallise or unmix. VASP then calculated the cells in r²SCAN+rVV10 at one k-point, without spin. A cell counts as relaxed if no force is over 0.15 eV/Å. A learned potential proposes how the ions follow a strain or a field, and directions in which it slides are pinned. That can leave one cell's modulus a fifth too high. The moduli are Voigt's averages, an upper bound. Neighbours are counted within 0.4 Å of the sum of their covalent radii but not across four-membered rings, and their means are over the atoms. The mean bond length averages each kind of bond's median. The formation energy is from the elements' crystals and molecules, whose runs had their own cutoff and k-meshes, with no correction. The electrons' responses are plain r²SCAN's. The spectrum is of independent electrons on a finer mesh, with the empty bands raised by HSE06's shift. Tauc's line is fitted where α is 100,000 to 400,000 per cm. The index is at 1550 nm, from that spectrum alone. The index leaves out the defects' absorption, below the Tauc gap or under 0.25 eV in r²SCAN. A nearly gapless cell's index can be a fifth from the others'.", "check_against_measurements": {"summary": "Against measurements on chalcogenide films and glasses, this method's mean error, and its root-mean-square error in a change, were: density 3% low and 4% (32 cases, and 1 with no value); Young's modulus 14% low and 20% (32 cases); index 7% high and 11% (18 cases); dielectric constant κ 4% high and 24% (8 cases, and 2 with no value); Tauc gap 22% low and 29% (27 cases). Over amorphous materials of all sorts, they were 1% high and 2% for 50 bond lengths, and 1% high and 13% for 53 coordination numbers. Between like materials the Tauc gap did no better than predicting no change. There were too few cases to judge dielectric constant κ. No formation energy or thermal conductivity was compared.", "properties": {"density": {"bar": "met", "least_change_taken_as_resolved": "10%"}, "Young's modulus": {"bar": "missed, with an error in a change of 20%, against a bar of 13% and 44% for predicting no change", "least_change_taken_as_resolved": "22%"}, "refractive index": {"bar": "missed, with an error in a change of 11%, against a bar of 3.5% and 22% for predicting no change", "least_change_taken_as_resolved": "13%"}, "mean bond length": {"bar": "missed, with an error in a change of 2.7% among films, against a bar of 2% and 22% for predicting no change", "least_change_taken_as_resolved": "4%"}, "mean coordination number": {"bar": "missed, with an error in a change of 13% (15% among films), against a bar of 10% and 69% for predicting no change", "least_change_taken_as_resolved": "17%"}}, "failed": {"Tauc gap, between like materials": "an error in a change of 29%, against a bar of 9% and 24% for predicting no change"}}, "atoms_in_the_cell": {"As": 44, "Ge": 25, "Se": 30}, "density_g_per_cm3": 4.7, "youngs_modulus_gpa": 28.617, "mean_coordination": 2.949, "mean_bond_length_angstrom": 2.455, "formation_energy_ev_per_atom": -0.027, "refractive_index": 3.531, "tauc_gap_ev": 0.908, "bulk_modulus_gpa": 23.798, "shear_modulus_gpa": 11.01, "hse06_gap_between_levels_at_gamma_ev": 0.529, "failures": ["It gave no response to a field. Its gap in r²SCAN is under 0.25 eV, which is too narrow for a finite field."], "structure_from_the_learned_potential": {"cubic_cell_side_angstrom": 13.805, "positions_angstrom": {"As": [[0.097, 6.182, 4.492], [10.103, 0.527, 11.91], [0.598, 2.17, 1.791], [12.352, 8.034, 10.713], [0.853, 6.434, 6.825], [4.799, 7.868, 2.34], [11.529, 4.675, 7.926], [8.989, 10.163, 1.136], [5.962, 8.385, 4.482], [8.823, 12.574, 1.488], [10.571, 2.469, 8.574], [8.831, 10.78, 5.27], [4.797, 2.78, 12.591], [0.188, 4.277, 7.954], [2.894, 1.713, 11.475], [1.827, 7.783, 3.629], [10.975, 3.008, 1.254], [8.943, 1.233, 5.031], [13.129, 8.003, 7.975], [4.896, 9.344, 10.43], [9.528, 10.403, 10.625], [7.929, 2.999, 3.605], [10.908, 8.361, 6.943], [11.542, 11.35, 9.563], [3.515, 1.001, 6.472], [0.719, 2.756, 12.031], [8.037, 3.899, 11.455], [10.594, 12.555, 7.641], [7.142, 1.142, 6.726], [0.227, 0.824, 13.528], [4.099, 10.939, 6.62], [10.789, 9.109, 12.373], [8.683, 2.114, 1.404], [4.984, 13.375, 9.522], [6.067, 3.382, 6.752], [1.393, 0.74, 5.229], [3.14, 12.806, 7.928], [11.15, 10.712, 6.04], [0.444, 10.182, 7.564], [0.386, 6.926, 11.948], [2.587, 9.039, 7.029], [8.868, 6.327, 10.09], [2.551, 1.347, 3.087], [7.491, 8.752, 7.327]], "Ge": [[11.259, 12.907, 1.446], [3.015, 0.071, 13.8], [6.443, 6.55, 7.504], [8.39, 12.839, 3.921], [5.457, 0.62, 5.008], [11.287, 5.849, 10.124], [7.026, 7.041, 1.376], [12.474, 10.492, 3.26], [12.838, 1.416, 9.053], [0.92, 4.149, 0.32], [6.744, 10.079, 0.153], [9.39, 8.549, 8.938], [5.363, 3.479, 9.151], [4.661, 11.627, 11.284], [11.579, 1.02, 13.791], [1.257, 7.099, 1.312], [2.695, 8.957, 9.485], [9.247, 9.197, 3.412], [12.243, 2.014, 3.05], [9.066, 7.376, 12.303], [10.139, 2.794, 10.939], [5.757, 10.191, 8.305], [6.478, 2.052, 10.884], [8.124, 4.112, 0.078], [0.489, 3.041, 5.779]], "Se": [[11.415, 8.258, 3.238], [2.801, 11.712, 12.681], [11.703, 4.309, 11.901], [12.038, 13.534, 3.631], [5.304, 0.907, 0.174], [9.563, 6.049, 0.462], [7.994, 4.788, 7.047], [1.991, 6.776, 10.174], [12.716, 13.585, 7.236], [5.218, 5.91, 9.413], [6.106, 4.857, 1.045], [4.707, 10.01, 1.36], [12.046, 3.295, 4.988], [2.864, 5.449, 0.609], [8.06, 7.195, 4.001], [12.57, 11.093, 0.81], [1.006, 9.972, 3.871], [2.591, 12.941, 2.265], [1.045, 10.611, 9.9], [13.104, 5.691, 1.175], [1.091, 8.724, 13.372], [1.768, 4.432, 4.301], [6.923, 12.211, 8.702], [6.735, 7.987, 12.686], [6.72, 11.925, 12.497], [6.02, 12.422, 3.882], [5.597, 2.439, 3.439], [3.029, 2.929, 9.325], [12.087, 13.386, 10.855], [4.911, 6.577, 5.624]]}}, "structure_relaxed_by_dft": {"cubic_cell_side_angstrom": 13.826, "positions_angstrom": {"As": [[0.137, 6.183, 4.53], [10.102, 0.599, 11.981], [0.581, 2.188, 1.849], [12.358, 8.176, 10.717], [0.9, 6.484, 6.852], [4.817, 7.701, 2.392], [11.554, 4.739, 7.971], [8.9, 10.163, 1.178], [6.01, 8.348, 4.488], [8.853, 12.595, 1.455], [10.696, 2.51, 8.622], [8.81, 10.856, 5.285], [4.802, 2.688, 12.539], [0.205, 4.36, 7.998], [2.821, 1.662, 11.415], [1.876, 7.796, 3.645], [10.97, 3.03, 1.318], [8.963, 1.287, 4.962], [13.144, 8.044, 7.953], [4.931, 9.339, 10.408], [9.507, 10.503, 10.622], [7.949, 3.06, 3.537], [10.948, 8.415, 6.873], [11.537, 11.405, 9.552], [3.572, 0.994, 6.508], [0.65, 2.717, 12.073], [8.027, 3.927, 11.318], [10.646, 12.642, 7.621], [7.202, 1.155, 6.678], [0.277, 0.798, 13.608], [4.117, 10.946, 6.619], [10.727, 9.233, 12.403], [8.707, 2.104, 1.355], [5.029, 13.389, 9.54], [6.038, 3.379, 6.715], [1.416, 0.73, 5.31], [3.161, 12.802, 7.947], [11.162, 10.788, 6.013], [0.494, 10.204, 7.525], [0.304, 7.016, 12.02], [2.622, 9.014, 7.026], [8.89, 6.464, 10.065], [2.528, 1.318, 3.143], [7.534, 8.757, 7.291]], "Ge": [[11.297, 12.919, 1.425], [3.044, 0.1, 0.05], [6.488, 6.542, 7.553], [8.405, 12.88, 3.884], [5.495, 0.637, 4.971], [11.307, 5.953, 10.174], [6.967, 6.792, 1.328], [12.534, 10.537, 3.164], [12.947, 1.397, 9.166], [0.851, 4.155, 0.332], [6.618, 10.072, 0.263], [9.451, 8.642, 8.896], [5.353, 3.406, 9.145], [4.692, 11.623, 11.303], [11.641, 1.061, 0.013], [1.248, 7.125, 1.346], [2.705, 8.925, 9.509], [9.255, 9.237, 3.456], [12.24, 1.959, 3.101], [9.023, 7.468, 12.302], [10.184, 2.858, 10.97], [5.798, 10.201, 8.286], [6.533, 1.959, 10.856], [8.116, 4.02, 13.732], [0.506, 3.062, 5.826]], "Se": [[11.434, 8.311, 3.267], [2.83, 11.751, 12.711], [11.654, 4.451, 12.016], [12.12, 13.454, 3.643], [5.368, 0.844, 0.107], [9.466, 6.061, 0.419], [8.003, 4.747, 7.081], [2.031, 6.779, 10.379], [12.852, 13.569, 7.343], [5.266, 5.856, 9.466], [6.005, 4.681, 0.774], [4.512, 9.831, 1.356], [12.095, 3.327, 4.995], [2.809, 5.441, 0.601], [8.113, 7.188, 3.988], [12.641, 11.125, 0.725], [0.962, 9.977, 3.968], [2.558, 12.945, 2.295], [1.084, 10.629, 9.886], [13.107, 5.737, 1.24], [1.06, 8.782, 13.468], [1.812, 4.438, 4.339], [6.96, 12.23, 8.705], [6.655, 7.934, 12.853], [6.733, 11.865, 12.568], [6.021, 12.49, 3.774], [5.61, 2.496, 3.411], [2.984, 2.952, 9.331], [12.072, 13.416, 10.906], [4.945, 6.559, 5.688]]}}, "run_times": ["melt and quench on a learned NEP in LAMMPS, and an anneal on PET-MAD-S 1.6, 6 runs (97 to 101 atoms): 1,034 to 1,129 s each on 4 vCPUs (AMD EPYC).", "r²SCAN+rVV10 relaxation in VASP, 6 runs (97 to 101 atoms): 365 to 800 s each on 16 vCPUs (AMD EPYC).", "r²SCAN response to a field in VASP, 2 runs (97 to 101 atoms): 2,022 to 14,289 s each on 16 vCPUs (AMD EPYC).", "r²SCAN+rVV10 elastic constants in VASP, 6 runs (97 to 101 atoms): 551 to 965 s each on 16 vCPUs (AMD EPYC, Intel Xeon).", "HSE06 levels in VASP, 4 runs (97 to 101 atoms): 110 to 212 s each on 16 vCPUs (AMD EPYC, Intel Xeon).", "r²SCAN optical spectrum in VASP, 4 runs (97 to 101 atoms): 431 to 613 s each on 16 vCPUs (AMD EPYC).", "r²SCAN response to a field in VASP, with no result, 2 runs: 74 to 99 s each on 16 vCPUs (AMD EPYC).", "r²SCAN+rVV10 force constants in VASP (101 atoms): 624 s on 16 vCPUs (AMD EPYC)."]}